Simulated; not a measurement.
{"formula": "Ca2MgO3", "space_group": "P-3m1", "property": "point defect", "of": {"defect": "La on Ca's site"}, "method": {"name": "r²SCAN supercell at one k-point, searched from several starting structures in PBEsol, corrected for its size, and set against HSE06's band edges", "program": "VASP 6.6.1, with our DFT code for the band edges and the permittivity, and pydefect 0.10.1 for the correction", "known_error": "Twenty donors' levels were 0.15 eV from measured ones on average, but the seven deeper than 0.1 eV were 0.4 off and the worst 1.4; formation energies were 0.5 eV off for Schottky and Frenkel pairs, nearly all in halides, and a like calculation of neutral oxygen vacancies was 0.8 eV off."}, "notes": ["Charges from +1 to −3 were calculated, in a supercell of 54 atoms whose images lie 9.8 Å apart. There, at one mean-value k-point, away from Γ, VASP relaxed 18 defect structures with PBEsol, and then, with r²SCAN, the best at each charge that the defect held. A relaxation stops, often at its first step in the second functional, once it is predicted to gain under 4 meV more in the first or 8 meV in the second, and that gain is counted. One that runs out of steps may have up to 50 meV left. The size correction (after Kumagai and Oba) uses a static permittivity of 13.2 to 13.9 by axis.", "Where La has a partly filled d or f shell, its levels are less sure, since r²SCAN misplaces such a shell.", "The remaining notes are on the crystal's structure and ground state.", "The gap in r²SCAN is typically 20 to 30% too narrow, by our tests."], "caution": "Some of these results are doubtful; see the notes after them.", "structure": {"cell": {"a": 3.257, "c": 7.999}, "sites": [["Ca", "2d", "1/3", "2/3", 0.323], ["Mg", "1a", 0, 0, 0], ["O", "1b", 0, 0, 0.5], ["O", "2d", "1/3", "2/3", 0.8536]], "relaxed_in": "r²SCAN", "starting_structure": "a calculated one from the Open Quantum Materials Database"}, "values": {"host_band_gap_eV": 5.73, "stable_charges": [1, 0], "further_charges_may_be_stable": true, "transition_levels": [{"charges": "+1/0", "above_valence_band_eV": null, "below_conduction_band_eV": null}], "formation_energy_with_fermi_level_at_valence_band_top_eV": {"+1": -3.2, "0": null}, "formation_energy_with_fermi_level_in_mid_gap_eV": -0.33, "growth_for_these_energies": {"favours_the_defect": "most", "chemical_potentials_from_elements_at_0_K_eV": {"La": -0.4, "Ca": -0.56}, "in_equilibrium_with": ["the phases into which the crystal would decompose, in its place", "solid CaO from the Materials Project", "solid MgO from the Materials Project", "solid LaMg₃ from the Materials Project", "solid La₂O₃ from the Materials Project"]}, "unpaired_electrons": {"+1": 0, "0": 1}}, "ground_state": {"method": "r²SCAN", "program": "our DFT code", "energy_above_hull_meV_per_atom": 80, "magnetic_order": "none"}, "notes_on_the_results": {"notes": ["Aligned by the mean electrostatic potential, HSE06's valence-band top lies 0.76 eV below r²SCAN's, and its conduction-band bottom 0.38 eV above r²SCAN's, whose gap is 4.59 eV with the supercell's settings. Unless it is said below, a deep level stays put while those edges move, so its depth changes by that edge's shift.", "At a charge of +1, it has 6 O at 2.39 Å, where Ca had 6 O at 2.35 Å. At a charge of −1, with two unpaired electrons and 42% of the atoms' spin on one La, it has 6 O at 2.46 to 2.50 Å, where Ca had 6 O at 2.35 Å. At a charge of −2, with three unpaired electrons and 43% of the atoms' spin on one La, it has 6 O at 2.50 to 2.54 Å, where Ca had 6 O at 2.35 Å. At a charge of 0 the defect has the localised electron. 40% of its orbital is on one La, with 17% in all on two Ca nearby. The La's 6 bonds to O, of 2.39 Å, lengthen by between 0.01 and 0.09 Å.", "These energies put the crystal 80 meV per atom above its competing phases of other formulas, so it is taken as level with them, which narrows the chemical potentials' range or fixes them.", "The following capture's numbers are only for information, and aren't settled, since the energy of one of its two charges isn't. At a charge of 0 the defect can capture a hole from the valence-band top, which frees 4.88 eV. The atoms then move, by 1.1 amu^½ Å in mass-weighted distance, and give 0.86 eV to phonons, so the emission peaks at 4.02 eV. Of that relaxation, 0.47 eV is the correction for the cell's size, mostly for the ions' polarisation beyond it. The motion and its forces are only those within the cell. By the forces that set off that motion, the phonons' mean energy is 63 meV, and so the Huang–Rhys factor is 14. That makes the band 0.55 eV wide at half its height in the cold, and 0.60 eV at 300 K. The two states' parabolas cross 4.7 eV up, which is the classical barrier to capture without light. Any error in HSE06's gap passes into these energies.", "At a charge of 0 the electron settles on La, whose empty 4f levels r²SCAN puts too low, so that charge's energy and levels aren't settled. At a charge of −1 the electron settles on La, whose empty 4f levels r²SCAN puts too low, so that charge's energy and levels aren't settled. At a charge of −2 the electron settles on La, whose empty 4f levels r²SCAN puts too low, so that charge's energy and levels aren't settled. Whether a charge more negative than 0 is stable isn't known, since that turns on an energy that this method can't give.", "These numbers aren't settled, and are only for information. With the Fermi level at the valence-band top, the formation energy came out at 1.68 eV at a charge of 0, 7.18 eV at −1 and 12.77 eV at −2. A localised carrier's energy is from an orbital of the distorted cell without it, and moves with its band edge from r²SCAN to HSE06. Counted from the valence-band top, the runs put the level (+1/0) at 4.88 eV, the level (0/−1) at 5.50 eV and the level (−1/−2) at 5.59 eV.", "O₂ is taken as no richer than at 1000 K and 1 bar, and all else is at 0 K. With the Fermi level less than 3.20 eV above the valence-band top its energy is below zero, so it would form until it had pushed the Fermi level back. No growth is in equilibrium with so unstable a crystal. Its own atoms' chemical potentials are on average 0.08 eV higher than those that are used, and one element's may be many times that, which would shift the formation energies, but not the levels.", "Each charge's spin was chosen at a k-point that splits degenerate levels, and in PBEsol unless another came close there, so a higher one may be the true one. This La has its usual valence at a charge of +1, so at −2 the last electrons may be trapped on the host's atoms beside it. Only the nearest neighbours are listed, so longer bonds may be left out. HSE06 often makes so wide a gap too narrow, by a few tenths of an eV or, in the widest, by over 2 eV, so levels may lie further from one edge or both than is given, and one just inside the true gap may be missed. The edges' error also passes into the formation energies of charged states, and of those with a shallow or localised carrier."]}, "run_times": {"this_property": ["Our DFT code, r²SCAN single point (6 atoms, 144 k-points): 2 s on 4 vCPUs (Intel Xeon 6975P-C).", "Our DFT code, HSE06 single point with band energies (6 atoms, 72 k-points, bands at 1 k-point): 7 s on 16 vCPUs (AMD EPYC).", "Our DFT code, r²SCAN single point with band energies (6 atoms, 243 k-points, bands at 4 k-points): 4 s on 4 vCPUs (Intel Xeon 6975P-C).", "Our DFT code, r²SCAN DFPT Γ-point phonons, permittivity and Born charges with their ground state (6 atoms, 144 k-points, further k-points of its own for the field's response): 19 s on 4 vCPUs (AMD EPYC).", "pydefect, finite-size charge corrections, 28 runs: 2 to 3 s each on 4 vCPUs, summing to 67 s.", "Its runs, timed or not, include those on the perfect crystal, and any on an element, but not those behind its hull of competing phases."]}}